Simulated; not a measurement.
{"formula": "CsLiEu2O4", "space_group": "Cmcm", "property": "magnetic ordering temperature, exchange couplings and magnons", "method": {"name": "r²SCAN+U (U = 5.4 eV on Eu) linear response, with a classical Monte Carlo", "program": "The DFT code and UppASD 6.0.2", "known_error": "Our tests had too few crystals with such spins to give its error."}, "notes": ["These values belong to the calculated collinear order, which may well not be the real one, and another order would have others.", "The spins are turned slightly, with all the electrons free to relax, and the energy is mapped on E = −Σ J e·e over pairs of unit vectors, so a positive J favours parallel spins.", "The response is on a k-mesh of 96 points, with 172 empty bands and a smearing of 0.05 eV.", "The Curie–Weiss temperature is much rougher than an ordering temperature, and can have the wrong sign where couplings compete.", "The remaining notes are on the crystal's structure and ground state.", "r²SCAN can make the volume of a compound of divalent Eu 5% too small. It also binds trivalent Eu too weakly, by about 0.6 eV for each Eu atom beyond its usual error, in our test against measurement.", "r²SCAN can choose the wrong magnetic order in a metal."], "caution": "Some of these results are doubtful; see the notes after them.", "structure": {"cell": {"a": 3.582, "b": 12.13, "c": 11.806}, "sites": [["Cs", "4c", 0, 0.1002, 0.25], ["Li", "4c", 0, 0.8212, 0.25], ["Eu", "8f", 0, 0.3663, 0.0563], ["O", "4a", 0, 0, 0], ["O", "4c", 0, 0.3935, 0.25], ["O", "8f", 0, 0.2443, 0.5971]], "relaxed_in": "r²SCAN", "starting_structure": "a guess, made by putting other elements into another crystal's structure, and relaxing or resizing it with learned potentials"}, "values": {"curie_temperature_K": null}, "ground_state": {"method": "r²SCAN", "program": "dft", "energy_above_hull_meV_per_atom": 0, "magnetic_order": "ferromagnetic"}, "notes_on_the_results": {"notes": ["None of the figures below is given as a value, since its Eu has the moment of the trivalent ion, whose real orbital moment cancels its spin, so that the real crystal may lack the model's spins on Eu.", "In this calculation it is an insulator. Its spins are Eu 5.99 μB, with what they induce around them.", "The chief couplings in meV, each with the first atom's number of such neighbours: Eu–Eu +1.02 (1 at 3.51 Å), +0.54 (2 at 3.59 Å), −0.06 (2 at 3.59 Å), −0.27 (1 at 4.57 Å), −0.27 (2 at 5.01 Å).", "All of one atom's couplings add up to: Eu +1.21 meV. The model fades them out between 7 and 14 Å, and each sum is of the faded ones, though the chief couplings are given whole.", "Cooled in UppASD, the model ends in another collinear order, 0.37 meV per spin below this order. That gain is 38.1% of the cooled state's energy. In that state the Eu–Eu pairs at 3.59 Å that are parallel in this order have a mean cosine of 0.00, and the Eu–Eu pairs at 4.57 Å that are parallel in this order have a mean cosine of −1.00.", "In a classical Monte Carlo (UppASD) the cooled state orders at 3.8 K, against 7.6 K in mean field. That state isn't the collinear order that was calculated. Couplings from small turns may not hold so far from the calculated order, so they suggest only that turning some spins would lower it. The Curie–Weiss temperature is +4.7 K for these classical spins, and would be (S + 1)/S times that for quantum spins S with the same magnons.", "In our tests this response put near neighbours' couplings up to about 4 meV too far in favour of the order that it started from. With couplings as weak as these, that can decide whether the order is stable, and raise its temperature and its magnons' energies and speeds.", "The remaining notes are on the crystal's structure and ground state.", "Its Eu has a moment of about 6 μB, which marks it as trivalent, or nearly so. The real trivalent ion has no moment in its ground state, since its orbital moment, which is left out here, cancels its spin. r²SCAN also puts its one empty majority-spin 4f level at or just above the Fermi level, which closes any real gap or makes it far too narrow.", "r²SCAN puts europium's filled 4f states too high, which often closes a gap, and then makes its magnetic order unreliable. In that functional the crystal's electrons nearly fill whole bands, so the real one may well be a semiconductor."]}, "run_times": {"this_property": ["r²SCAN+U single point (16 atoms, 80 k-points, spin-polarised, light settings): 36 s on 4 vCPUs (Intel Xeon).", "r²SCAN+U single point with exchange couplings (16 atoms, 96 k-points, spin-polarised): 12 min on 16 vCPUs (Intel Xeon).", "UppASD, classical Heisenberg Monte Carlo temperature scan with the model's ground state (4 spins and 350 couplings per cell, supercells of some thousands of spins): 35 s on 16 vCPUs (AMD EPYC).", "Together these used 3.4 vCPU-hours."]}}